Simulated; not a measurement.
{"formula": "LuCrOS2", "space_group": "C2/m", "property": "magnetocrystalline anisotropy and orbital moments", "method": {"name": "r²SCAN with spin–orbit coupling, in the projected form, by second variation, without the spins' canting", "program": "dft", "known_error": "On insulators with first-row d³ or high-spin d⁵ ions in our tests, it missed the measured anisotropy by up to 0.35 meV per magnetic atom. On eight of those in the DFT code, second variation missed by up to 0.13 meV, which was half of that crystal's measured value, and gave the wrong sign for one with a tiny anisotropy. r²SCAN has no unique form for spins that can tilt. On 60 random magnets with small cells, in the DFT code but with older PAW data and coarser k-meshes, the spin–orbit part in its multicollinear form, which we trust less, differed from the projected form's by a median of 21%, and had the other sign for 6."}, "notes": ["The anisotropy is for 0 K, and includes the dipolar energy. We haven't tested the orbital moments against measurements.", "An element's sites are numbered as they come in the structure.", "The remaining notes are on the crystal's structure and ground state.", "r²SCAN can choose the wrong magnetic order, or give one to a crystal that really has none."], "caution": "Some of these results are doubtful; see the notes after them.", "values": {"anisotropy_constant_MJ_per_m3": 0.027, "anisotropy_energy_meV_per_magnetic_atom": 0.013, "easy_axis": "b", "hard_axis": "[1 0 −0.36]", "direction_is_clear_of_the_known_error": false, "spin_magnetisation_T": 0.46, "orbital_moments_μB": {"spins along b": {"Cr1": -0.017, "Cr2": -0.021}, "spins along [0.18 0 1]": {"Cr1": -0.014, "Cr2": -0.023}}}, "structure": {"cell": {"a": 11.324, "b": 3.524, "c": 7.69, "beta": 91.54}, "sites": [["Lu", "4i", 0.2382, 0, 0.2989], ["Cr", "2a", 0, 0, 0], ["Cr", "2d", 0, 0.5, 0.5], ["O", "4i", 0.3317, 0, 0.5649], ["S", "4i", 0.0544, 0, 0.7019], ["S", "4i", 0.3581, 0, 0.9638]], "relaxed_in": "r²SCAN", "starting_structure": "a guess, made by putting other elements into another crystal's structure, and relaxing or resizing it with learned potentials"}, "ground_state": {"method": "r²SCAN", "program": "dft", "energy_above_hull_meV_per_atom": 53, "magnetic_order": "ferromagnetic"}, "notes_on_the_results": {"notes": ["Spin–orbit coupling is added to the collinear state by second variation. In r²SCAN the spin moments within atomic spheres are Cr1 2.69, Cr2 2.42, S1 −0.04, S2 −0.03 μB. Without spin–orbit coupling, and on a rough k-mesh, the gap is about 0.9 eV.", "The easiest direction comes out as b. Spins along [0.18 0 1] cost 0.0130 meV per magnetic atom more, and along [1 0 −0.36], the hardest, 0.0248. The barrier between the first two is K = 0.0272 MJ/m³, to within about 0.0005 from the k-points and their smearing. K is less than semilocal functionals usually miss by in an insulator, so which direction is easier isn't settled.", "In meV per magnetic atom, the energy along [0.18 0 1] less that along b is made of +0.0021 from spin–orbit coupling in second variation and +0.0109 from the dipolar fields between the atoms (without a sample's shape). Half the change in each element's spin–orbit energy is Lu +0.0012, Cr +0.0003, O +0.0003, S +0.0004. That splits what two elements cause together equally between them, and would add up to the first part if second order were exact.", "Orbital moments are means over a site's atoms, projected on orthogonalised (Löwdin) atomic orbitals, in second variation, and positive where parallel to the atom's spin.", "The anisotropy field 2|K|/M would be 0.150 T and the hardness 0.41, but no field, magnetic hardness or energy product is given as a value, since K's sign isn't settled.", "The dipolar part is summed over the spin density of the run without spin–orbit coupling. It leaves out each atom's field on itself, taking an atom to be all the points that lie nearest to it. With touching spheres as the atoms, it would be +0.0094 meV per magnetic atom, in place of +0.0109.", "In its projected form, r²SCAN sees the spin density only along the direction that is being tested, so a tilt of the spins away from that direction has no exchange field. Symmetry lets the spins cant when they lie along some of these directions. The projected form leaves out the energy of that canting, which can exceed the whole anisotropy, and reverse its sign. Second variation in the multicollinear form, which includes canting but can also give an ion a false anisotropy, above all one of spin ½, would make the whole energy along [0.18 0 1] less that along b +0.0097 meV per magnetic atom, in place of +0.0130, and [−0.80 0 1] the easiest direction.", "The finest k-mesh has 768 points, with a smearing of 0.05 eV. The directions are compared by their free energies at that smearing. The PAW data and the cutoff, of 594 eV, are the defaults of the DFT code.", "The remaining notes are on the crystal's structure and ground state.", "Without a U, the gap in r²SCAN of a compound with moments on an open d shell can be several times too narrow."]}, "run_times": {"this_property": ["r²SCAN single point (10 atoms, 96 k-points, spin-polarised): 50 s on 4 vCPUs (Intel Xeon).", "NumPy and SciPy, dipolar sum over the spin density: 12 s on 4 vCPUs (Intel Xeon).", "r²SCAN single point with force-theorem magnetic anisotropy, continued from the converged state, 2 runs (10 atoms, 96 k-points, 768-point k-mesh for the non-self-consistent bands, spin-polarised): 6.6 to 8.0 min each on 4 vCPUs (Intel Xeon).", "Together these used 62 vCPU-minutes."]}}